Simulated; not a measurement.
{"formula": "Fe2Rh4InAl", "space_group": "P4/mmm", "property": "optical response and colour of a metal", "method": {"name": "r²SCAN", "program": "dft", "known_error": "In our tests on 21 metals, its reflectance near 633 nm missed the measured one by 4 percentage points in the median, but by 19 to 28 in copper, TiN and AuAl₂, and in an earlier test by 38 in VN."}, "notes": ["The spectrum is that of independent particles, without local fields or spin–orbit coupling. The free electrons' damping isn't calculated, but taken as 0.1 eV. The transitions between bands are smeared by 0.1 eV, and their lifetimes, which would smooth peaks and dips, are left out.", "A reflectance is a flat surface's at normal incidence, and the colour is that of its mirror reflection in daylight. They and ε are means over polarisations. The film is free-standing and has that mean ε, and the sunlight is AM1.5G. The sphere is far smaller than the wavelength, and a value for a range is a mean over photon energy.", "These are the figures of the magnetic order that is given, and can change much with that order. The plasma energy and colour can be far off if the moments are false.", "The lowest plasmon is taken as the first energy at which ε₁ rises through zero with an ε₂ under 2, or under 5 if that zero is sharp. The strongest peak of energy loss can lie far higher. Over 8 eV ε₁ often grazes zero, so the plasmon can be many eV wide, and another zero could have counted. Its energy hasn't been tested against measurement.", "The remaining notes are on the crystal's structure and ground state.", "r²SCAN puts the magnetic metals Cr, Fe and Co too low in energy beside many of their compounds, so one that has been made can seem unstable, most of all where that element is among its competing phases.", "r²SCAN can give a metal moments that are too large, or that the real one lacks, and can choose the wrong order."], "values": {"unscreened_plasma_energy_of_free_electrons_eV": 4.51, "least_unscreened_plasma_energy_over_polarisations_eV": 4.23, "polarisation_of_plasmon_and_onset": "along c", "lowest_plasmon_eV": 16.84, "interband_onset_eV": null, "reflectance_percent": {"450 nm": 58, "550 nm": 56, "633 nm": 56, "650 nm": 55}, "permittivity_at_633_nm": {"ε1": 8.4, "ε2": 28}, "interband_ε2": {"0.5 eV": 17, "0.75 eV": 18, "1 eV": 17, "1.25 eV": 18, "1.5 eV": 25, "2 eV": 28, "3 eV": 18, "5 eV": 6.0}, "colour_CIELAB": {"L*": 80, "a*": -1, "b*": -2, "C*": 2}, "sunlight_absorbed_by_an_opaque_piece_percent": 44, "daylight_through_a_10_nm_film_percent": 16, "width_of_hyperbolic_range_eV": 0.0, "absorption_of_a_small_sphere_in_water_um2_per_um3": {"400 to 700 nm": 11, "700 to 1350 nm": 4.4}, "mean_interband_ε2_from_800_to_2500_nm": 19}, "structure": {"cell": {"a": 4.225, "c": 6.331}, "sites": [["Fe", "1a", 0, 0, 0], ["Fe", "1d", 0.5, 0.5, 0.5], ["Rh", "4i", 0, 0.5, 0.2338], ["In", "1b", 0, 0, 0.5], ["Al", "1c", 0.5, 0.5, 0]], "relaxed_in": "r²SCAN", "starting_structure": "a calculated one from the Open Quantum Materials Database"}, "ground_state": {"method": "r²SCAN", "program": "dft", "energy_above_hull_meV_per_atom": 7, "magnetic_order": "ferromagnetic"}, "notes_on_the_results": {"notes": ["The free electrons' plasma energy is 4.51 eV (4.2 across c and 5.0 along c). The plasmon is given for light polarised along c, where the crystal conducts best. That polarisation's ε₁ first rises through zero at 1.16 eV, but with an ε₂ of 17 that is too damped to count as a plasmon. The lowest zero that is sharp, or has little loss, is the plasmon at 16.84 eV.", "Up to 8 eV, the mean ε₂ of the transitions between bands has a local peak of 28 at 2.0 eV. For light polarised along c, the ε₂ of the transitions between bands is already over 1 at 0.3 eV, the lowest energy that is looked at, so no onset is given. A clear window, in which it stays under 1 just above the plasmon, is looked for only where the plasmon lies under 5 eV.", "At 633 nm, depending on the polarisation, it reflects 57% across c and 54% along c, a contrast of 2 points by the unrounded values.", "The absorption of a small sphere of it in water has no strong, clear peak between 0.5 and 5 eV, but rises to 76 μm² per μm³ by 5 eV. The sphere's plasmon needs ε₁ near −3.5 and a small ε₂.", "From 0.76 eV to 1.15 eV, ε₁ is negative for one polarisation and positive for another, and that is the widest of several such stretches. But to count as hyperbolic it has to be larger in size than ε₂ in both, and no such range is 0.05 eV wide. Within that stretch it comes nearest at 0.93 eV, where ε is 9.3 + 18i across c and −11 + 23i along c."]}, "run_times": {"this_property": ["r²SCAN single point with independent-particle optics (8 atoms, 810 k-points, 405-point k-mesh for the optics, 131 bands, k·p interpolation between the k-points, spin-polarised): 2.5 min on 4 vCPUs (AMD EPYC)."]}}